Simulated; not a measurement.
{"series": "On LaF₃(0001), one La atom takes one H after another", "what_changes": "their number", "about": "These values are gathered from the members' own records, and the series may have further members that aren't given here. A pair of members is compared in the methods that have both. The methods disagree on it if two put it in opposite orders, each by more than any stated margin, and it's otherwise too close to tell if one is within that margin. Signs are counted likewise. A percentage is null where the mean size is within the margin. Agreement between methods doesn't show that they're right.", "quantities": [{"quantity": "the energy to take up the last ligand from its acid, in eV", "methods_and_checks": ["A model of a step in thermal atomic layer etching. Materials and reagents are varied systematically, so this pair needn't be a known or workable etch. Each value is the energy of its equation's right side less the left, so a large positive one is a very unfavourable step. What isn't in square brackets is a gas. Each gas is the one written molecule, though some would condense or form dimers, as those of Al and Ga do strongly. Plane-wave PAW DFT, with no zero-point terms. Learned potentials proposed the structures, r²SCAN+rVV10 converged them, and any other method is a single point on those. RPBE has no dispersion term, so can put a state that dispersion binds, as it does a large adsorbed molecule, far too high. This sort missed our check against the temperatures at which chlorosilanes and TiCl₄ begin to etch fluoride powders, which tests only an order. Over 17 cases, the energy of an atom's whole removal from one flat face in r²SCAN+rVV10 put 28 of 38 like pairs (74%) in the measured order, where the mark was 75% and chance gives 50%. Those cases rest on seven slabs, and no other ligand or sort of surface was tested. With two or more ligands on the atom, one search alone can miss a far lower form. "], "members": [{"member": "1", "note": "[surface] + H₂ → [La with 1 H] + HF. With 1 H, 1 H lies under the surface, and no way there was calculated. So that state's energy isn't that of binding on top.", "r²SCAN+rVV10": 2.3, "HSE06-D3(BJ)": 2.0, "rev-vdW-DF2": 2.15, "RPBE": 1.81, "ωB97M-V": 2.25}, {"member": "2", "note": "[La with 1 H] + H₂ → [La with 2 H] + HF. With 1 H, 1 H lies under the surface, and no way there was calculated. So that state's energy isn't that of binding on top. With 2 H, a form with a ligand on a neighbouring atom may lie lower.", "r²SCAN+rVV10": 2.47, "HSE06-D3(BJ)": 2.23, "rev-vdW-DF2": 2.39, "RPBE": 2.19, "ωB97M-V": 2.38}, {"member": "3", "note": "[La with 2 H] + H₂ → [La with 3 H] + HF. With 2 H, a form with a ligand on a neighbouring atom may lie lower. With 3 H, a form with a ligand on a neighbouring atom may lie lower. With 3 H, 1 H lies under the surface, and no way there was calculated. So that state's energy isn't that of binding on top.", "r²SCAN+rVV10": 2.42, "HSE06-D3(BJ)": 2.11, "rev-vdW-DF2": 2.27, "RPBE": 1.99, "ωB97M-V": 2.34}], "agreement": {"margin": 0.03, "all methods but RPBE": {"on_each_member's_sign": {"agree": 3, "disagree": 0}, "on_each_pair's_order": {"agree": 3, "disagree": 0}}, "all methods": {"on_each_member's_sign": {"agree": 3, "disagree": 0}, "on_each_pair's_order": {"agree": 3, "disagree": 0}}, "HSE06-D3(BJ) against r²SCAN+rVV10": {"on_each_member's_sign": {"agree": 3, "disagree": 0}, "on_each_pair's_order": {"agree": 3, "disagree": 0}, "mean_difference": -0.283, "mean_absolute_difference_as_percent_of_the_mean_size": 11.8, "mean_absolute_difference_in_changes_between_members_as_percent_of_their_mean_size": 41.2}, "rev-vdW-DF2 against r²SCAN+rVV10": {"on_each_member's_sign": {"agree": 3, "disagree": 0}, "on_each_pair's_order": {"agree": 3, "disagree": 0}, "mean_difference": -0.127, "mean_absolute_difference_as_percent_of_the_mean_size": 5.3, "mean_absolute_difference_in_changes_between_members_as_percent_of_their_mean_size": 41.2}, "ωB97M-V against r²SCAN+rVV10": {"on_each_member's_sign": {"agree": 3, "disagree": 0}, "on_each_pair's_order": {"agree": 3, "disagree": 0}, "mean_difference": -0.0733, "mean_absolute_difference_as_percent_of_the_mean_size": 3.1, "mean_absolute_difference_in_changes_between_members_as_percent_of_their_mean_size": 23.5}, "RPBE against r²SCAN+rVV10": {"on_each_member's_sign": {"agree": 3, "disagree": 0}, "on_each_pair's_order": {"agree": 3, "disagree": 0}, "mean_difference": -0.4, "mean_absolute_difference_as_percent_of_the_mean_size": 16.7, "mean_absolute_difference_in_changes_between_members_as_percent_of_their_mean_size": 123.5}}}, {"quantity": "the energy for the atom to leave with its ligands, in eV", "methods_and_checks": ["A model of a step in thermal atomic layer etching. Materials and reagents are varied systematically, so this pair needn't be a known or workable etch. Each value is the energy of its equation's right side less the left, so a large positive one is a very unfavourable step. What isn't in square brackets is a gas. Each gas is the one written molecule, though some would condense or form dimers, as those of Al and Ga do strongly. Plane-wave PAW DFT, with no zero-point terms. Learned potentials proposed the structures, r²SCAN+rVV10 converged them, and any other method is a single point on those. RPBE has no dispersion term, so can put a state that dispersion binds, as it does a large adsorbed molecule, far too high. This sort missed our check against the temperatures at which chlorosilanes and TiCl₄ begin to etch fluoride powders, which tests only an order. Over 17 cases, the energy of an atom's whole removal from one flat face in r²SCAN+rVV10 put 28 of 38 like pairs (74%) in the measured order, where the mark was 75% and chance gives 50%. Those cases rest on seven slabs, and no other ligand or sort of surface was tested. With two or more ligands on the atom, one search alone can miss a far lower form. "], "members": [{"member": "1", "note": "[La with 1 H] → [vacancy] + LaHF₂. With 1 H, 1 H lies under the surface, and no way there was calculated. So that state's energy isn't that of binding on top.", "r²SCAN+rVV10": 6.51, "HSE06-D3(BJ)": 6.2, "rev-vdW-DF2": 5.65, "RPBE": 3.64, "ωB97M-V": 6.65}, {"member": "2", "note": "[La with 2 H] → [vacancy] + LaH₂F. With 2 H, a form with a ligand on a neighbouring atom may lie lower.", "r²SCAN+rVV10": 6.59, "HSE06-D3(BJ)": 6.35, "rev-vdW-DF2": 5.82, "RPBE": 3.9, "ωB97M-V": 6.72}, {"member": "3", "note": "[La with 3 H] → [vacancy] + LaH₃. With 3 H, a form with a ligand on a neighbouring atom may lie lower. With 3 H, 1 H lies under the surface, and no way there was calculated. So that state's energy isn't that of binding on top.", "r²SCAN+rVV10": 6.78, "HSE06-D3(BJ)": 6.66, "rev-vdW-DF2": 6.17, "RPBE": 4.41, "ωB97M-V": 6.88}], "agreement": {"margin": 0.03, "all methods but RPBE": {"on_each_member's_sign": {"agree": 3, "disagree": 0}, "on_each_pair's_order": {"agree": 3, "disagree": 0}}, "all methods": {"on_each_member's_sign": {"agree": 3, "disagree": 0}, "on_each_pair's_order": {"agree": 3, "disagree": 0}}, "HSE06-D3(BJ) against r²SCAN+rVV10": {"on_each_member's_sign": {"agree": 3, "disagree": 0}, "on_each_pair's_order": {"agree": 3, "disagree": 0}, "mean_difference": -0.223, "mean_absolute_difference_as_percent_of_the_mean_size": 3.4, "mean_absolute_difference_in_changes_between_members_as_percent_of_their_mean_size": 70.4}, "rev-vdW-DF2 against r²SCAN+rVV10": {"on_each_member's_sign": {"agree": 3, "disagree": 0}, "on_each_pair's_order": {"agree": 3, "disagree": 0}, "mean_difference": -0.747, "mean_absolute_difference_as_percent_of_the_mean_size": 11.3, "mean_absolute_difference_in_changes_between_members_as_percent_of_their_mean_size": 92.6}, "ωB97M-V against r²SCAN+rVV10": {"on_each_member's_sign": {"agree": 3, "disagree": 0}, "on_each_pair's_order": {"agree": 3, "disagree": 0}, "mean_difference": 0.123, "mean_absolute_difference_as_percent_of_the_mean_size": 1.9, "mean_absolute_difference_in_changes_between_members_as_percent_of_their_mean_size": 14.8}, "RPBE against r²SCAN+rVV10": {"on_each_member's_sign": {"agree": 3, "disagree": 0}, "on_each_pair's_order": {"agree": 3, "disagree": 0}, "mean_difference": -2.64, "mean_absolute_difference_as_percent_of_the_mean_size": 39.9, "mean_absolute_difference_in_changes_between_members_as_percent_of_their_mean_size": 185.2}}}, {"quantity": "the energy of the whole removal from this site, in eV", "methods_and_checks": ["A model of a step in thermal atomic layer etching. Materials and reagents are varied systematically, so this pair needn't be a known or workable etch. Each value is the energy of its equation's right side less the left, so a large positive one is a very unfavourable step. What isn't in square brackets is a gas. Each gas is the one written molecule, though some would condense or form dimers, as those of Al and Ga do strongly. Plane-wave PAW DFT, with no zero-point terms. Learned potentials proposed the structures, r²SCAN+rVV10 converged them, and any other method is a single point on those. RPBE has no dispersion term, so can put a state that dispersion binds, as it does a large adsorbed molecule, far too high. This sort missed our check against the temperatures at which chlorosilanes and TiCl₄ begin to etch fluoride powders, which tests only an order. Over 17 cases, the energy of an atom's whole removal from one flat face in r²SCAN+rVV10 put 28 of 38 like pairs (74%) in the measured order, where the mark was 75% and chance gives 50%. Those cases rest on seven slabs, and no other ligand or sort of surface was tested. With two or more ligands on the atom, one search alone can miss a far lower form. "], "members": [{"member": "1", "note": "[surface] + H₂ → [vacancy] + LaHF₂ + HF.", "r²SCAN+rVV10": 8.81, "HSE06-D3(BJ)": 8.2, "rev-vdW-DF2": 7.81, "RPBE": 5.44, "ωB97M-V": 8.9}, {"member": "2", "note": "[surface] + 2 H₂ → [vacancy] + LaH₂F + 2 HF.", "r²SCAN+rVV10": 11.37, "HSE06-D3(BJ)": 10.58, "rev-vdW-DF2": 10.37, "RPBE": 7.9, "ωB97M-V": 11.36}, {"member": "3", "note": "[surface] + 3 H₂ → [vacancy] + LaH₃ + 3 HF.", "r²SCAN+rVV10": 13.98, "HSE06-D3(BJ)": 13.0, "rev-vdW-DF2": 12.98, "RPBE": 10.41, "ωB97M-V": 13.86}], "agreement": {"margin": 0.03, "all methods but RPBE": {"on_each_member's_sign": {"agree": 3, "disagree": 0}, "on_each_pair's_order": {"agree": 3, "disagree": 0}}, "all methods": {"on_each_member's_sign": {"agree": 3, "disagree": 0}, "on_each_pair's_order": {"agree": 3, "disagree": 0}}, "HSE06-D3(BJ) against r²SCAN+rVV10": {"on_each_member's_sign": {"agree": 3, "disagree": 0}, "on_each_pair's_order": {"agree": 3, "disagree": 0}, "mean_difference": -0.793, "mean_absolute_difference_as_percent_of_the_mean_size": 7.0, "mean_absolute_difference_in_changes_between_members_as_percent_of_their_mean_size": 7.2}, "rev-vdW-DF2 against r²SCAN+rVV10": {"on_each_member's_sign": {"agree": 3, "disagree": 0}, "on_each_pair's_order": {"agree": 3, "disagree": 0}, "mean_difference": -1.0, "mean_absolute_difference_as_percent_of_the_mean_size": 8.8, "mean_absolute_difference_in_changes_between_members_as_percent_of_their_mean_size": 0.0}, "ωB97M-V against r²SCAN+rVV10": {"on_each_member's_sign": {"agree": 3, "disagree": 0}, "on_each_pair's_order": {"agree": 3, "disagree": 0}, "mean_difference": -0.0133, "mean_absolute_difference_as_percent_of_the_mean_size": 0.6, "mean_absolute_difference_in_changes_between_members_as_percent_of_their_mean_size": 4.1}, "RPBE against r²SCAN+rVV10": {"on_each_member's_sign": {"agree": 3, "disagree": 0}, "on_each_pair's_order": {"agree": 3, "disagree": 0}, "mean_difference": -3.47, "mean_absolute_difference_as_percent_of_the_mean_size": 30.5, "mean_absolute_difference_in_changes_between_members_as_percent_of_their_mean_size": 3.9}}}, {"quantity": "the energy of the whole removal from the bulk crystal, in eV", "methods_and_checks": ["A model of a step in thermal atomic layer etching. Materials and reagents are varied systematically, so this pair needn't be a known or workable etch. Each value is the energy of its equation's right side less the left, so a large positive one is a very unfavourable step. What isn't in square brackets is a gas. Each gas is the one written molecule, though some would condense or form dimers, as those of Al and Ga do strongly. Plane-wave PAW DFT, with no zero-point terms. Learned potentials proposed the structures, r²SCAN+rVV10 converged them, and any other method is a single point on those. RPBE has no dispersion term, so can put a state that dispersion binds, as it does a large adsorbed molecule, far too high. This sort missed our check against the temperatures at which chlorosilanes and TiCl₄ begin to etch fluoride powders, which tests only an order. Over 17 cases, the energy of an atom's whole removal from one flat face in r²SCAN+rVV10 put 28 of 38 like pairs (74%) in the measured order, where the mark was 75% and chance gives 50%. Those cases rest on seven slabs, and no other ligand or sort of surface was tested. With two or more ligands on the atom, one search alone can miss a far lower form. "], "members": [{"member": "1", "note": "[La's share of the crystal] + H₂ → LaHF₂ + HF.", "r²SCAN+rVV10": 7.08, "HSE06-D3(BJ)": 6.74, "rev-vdW-DF2": 6.42, "RPBE": 4.78, "ωB97M-V": 7.13}, {"member": "2", "note": "[La's share of the crystal] + 2 H₂ → LaH₂F + 2 HF.", "r²SCAN+rVV10": 9.64, "HSE06-D3(BJ)": 9.11, "rev-vdW-DF2": 8.97, "RPBE": 7.24, "ωB97M-V": 9.59}, {"member": "3", "note": "[La's share of the crystal] + 3 H₂ → LaH₃ + 3 HF.", "r²SCAN+rVV10": 12.24, "HSE06-D3(BJ)": 11.53, "rev-vdW-DF2": 11.59, "RPBE": 9.74, "ωB97M-V": 12.09}], "agreement": {"margin": 0.03, "all methods but RPBE": {"on_each_member's_sign": {"agree": 3, "disagree": 0}, "on_each_pair's_order": {"agree": 3, "disagree": 0}}, "all methods": {"on_each_member's_sign": {"agree": 3, "disagree": 0}, "on_each_pair's_order": {"agree": 3, "disagree": 0}}, "HSE06-D3(BJ) against r²SCAN+rVV10": {"on_each_member's_sign": {"agree": 3, "disagree": 0}, "on_each_pair's_order": {"agree": 3, "disagree": 0}, "mean_difference": -0.527, "mean_absolute_difference_as_percent_of_the_mean_size": 5.5, "mean_absolute_difference_in_changes_between_members_as_percent_of_their_mean_size": 7.2}, "rev-vdW-DF2 against r²SCAN+rVV10": {"on_each_member's_sign": {"agree": 3, "disagree": 0}, "on_each_pair's_order": {"agree": 3, "disagree": 0}, "mean_difference": -0.66, "mean_absolute_difference_as_percent_of_the_mean_size": 6.8, "mean_absolute_difference_in_changes_between_members_as_percent_of_their_mean_size": 0.4}, "ωB97M-V against r²SCAN+rVV10": {"on_each_member's_sign": {"agree": 3, "disagree": 0}, "on_each_pair's_order": {"agree": 3, "disagree": 0}, "mean_difference": -0.05, "mean_absolute_difference_as_percent_of_the_mean_size": 0.9, "mean_absolute_difference_in_changes_between_members_as_percent_of_their_mean_size": 3.9}, "RPBE against r²SCAN+rVV10": {"on_each_member's_sign": {"agree": 3, "disagree": 0}, "on_each_pair's_order": {"agree": 3, "disagree": 0}, "mean_difference": -2.4, "mean_absolute_difference_as_percent_of_the_mean_size": 24.9, "mean_absolute_difference_in_changes_between_members_as_percent_of_their_mean_size": 3.9}}}, {"quantity": "the energy to take up the last ligand from another reagent, in eV", "methods_and_checks": ["A model of a step in thermal atomic layer etching. Materials and reagents are varied systematically, so this pair needn't be a known or workable etch. Each value is the energy of its equation's right side less the left, so a large positive one is a very unfavourable step. What isn't in square brackets is a gas. Each gas is the one written molecule, though some would condense or form dimers, as those of Al and Ga do strongly. Plane-wave PAW DFT, with no zero-point terms. Learned potentials proposed the structures, r²SCAN+rVV10 converged them, and any other method is a single point on those. RPBE has no dispersion term, so can put a state that dispersion binds, as it does a large adsorbed molecule, far too high. This sort missed our check against the temperatures at which chlorosilanes and TiCl₄ begin to etch fluoride powders, which tests only an order. Over 17 cases, the energy of an atom's whole removal from one flat face in r²SCAN+rVV10 put 28 of 38 like pairs (74%) in the measured order, where the mark was 75% and chance gives 50%. Those cases rest on seven slabs, and no other ligand or sort of surface was tested. With two or more ligands on the atom, one search alone can miss a far lower form. "], "members": [{"member": "1", "note": "[surface] + SiH₄ → [La with 1 H] + SiH₃F. With 1 H, 1 H lies under the surface, and no way there was calculated. So that state's energy isn't that of binding on top.", "r²SCAN+rVV10": 1.15, "HSE06-D3(BJ)": 1.01, "rev-vdW-DF2": 1.05, "RPBE": 0.83, "ωB97M-V": 1.15}, {"member": "2", "note": "[La with 1 H] + SiH₄ → [La with 2 H] + SiH₃F. With 1 H, 1 H lies under the surface, and no way there was calculated. So that state's energy isn't that of binding on top. With 2 H, a form with a ligand on a neighbouring atom may lie lower.", "r²SCAN+rVV10": 1.32, "HSE06-D3(BJ)": 1.23, "rev-vdW-DF2": 1.29, "RPBE": 1.22, "ωB97M-V": 1.28}, {"member": "3", "note": "[La with 2 H] + SiH₄ → [La with 3 H] + SiH₃F. With 2 H, a form with a ligand on a neighbouring atom may lie lower. With 3 H, a form with a ligand on a neighbouring atom may lie lower. With 3 H, 1 H lies under the surface, and no way there was calculated. So that state's energy isn't that of binding on top.", "r²SCAN+rVV10": 1.27, "HSE06-D3(BJ)": 1.11, "rev-vdW-DF2": 1.17, "RPBE": 1.02, "ωB97M-V": 1.24}], "agreement": {"margin": 0.03, "all methods but RPBE": {"on_each_member's_sign": {"agree": 3, "disagree": 0}, "on_each_pair's_order": {"agree": 3, "disagree": 0}}, "all methods": {"on_each_member's_sign": {"agree": 3, "disagree": 0}, "on_each_pair's_order": {"agree": 3, "disagree": 0}}, "HSE06-D3(BJ) against r²SCAN+rVV10": {"on_each_member's_sign": {"agree": 3, "disagree": 0}, "on_each_pair's_order": {"agree": 3, "disagree": 0}, "mean_difference": -0.13, "mean_absolute_difference_as_percent_of_the_mean_size": 10.4, "mean_absolute_difference_in_changes_between_members_as_percent_of_their_mean_size": 41.2}, "rev-vdW-DF2 against r²SCAN+rVV10": {"on_each_member's_sign": {"agree": 3, "disagree": 0}, "on_each_pair's_order": {"agree": 3, "disagree": 0}, "mean_difference": -0.0767, "mean_absolute_difference_as_percent_of_the_mean_size": 6.1, "mean_absolute_difference_in_changes_between_members_as_percent_of_their_mean_size": 41.2}, "ωB97M-V against r²SCAN+rVV10": {"on_each_member's_sign": {"agree": 3, "disagree": 0}, "on_each_pair's_order": {"agree": 3, "disagree": 0}, "mean_difference": -0.0233, "mean_absolute_difference_as_percent_of_the_mean_size": 1.9, "mean_absolute_difference_in_changes_between_members_as_percent_of_their_mean_size": 23.5}, "RPBE against r²SCAN+rVV10": {"on_each_member's_sign": {"agree": 3, "disagree": 0}, "on_each_pair's_order": {"agree": 3, "disagree": 0}, "mean_difference": -0.223, "mean_absolute_difference_as_percent_of_the_mean_size": 17.9, "mean_absolute_difference_in_changes_between_members_as_percent_of_their_mean_size": 129.4}}}, {"quantity": "the energy of the whole removal from this site by that reagent, in eV", "methods_and_checks": ["A model of a step in thermal atomic layer etching. Materials and reagents are varied systematically, so this pair needn't be a known or workable etch. Each value is the energy of its equation's right side less the left, so a large positive one is a very unfavourable step. What isn't in square brackets is a gas. Each gas is the one written molecule, though some would condense or form dimers, as those of Al and Ga do strongly. Plane-wave PAW DFT, with no zero-point terms. Learned potentials proposed the structures, r²SCAN+rVV10 converged them, and any other method is a single point on those. RPBE has no dispersion term, so can put a state that dispersion binds, as it does a large adsorbed molecule, far too high. This sort missed our check against the temperatures at which chlorosilanes and TiCl₄ begin to etch fluoride powders, which tests only an order. Over 17 cases, the energy of an atom's whole removal from one flat face in r²SCAN+rVV10 put 28 of 38 like pairs (74%) in the measured order, where the mark was 75% and chance gives 50%. Those cases rest on seven slabs, and no other ligand or sort of surface was tested. With two or more ligands on the atom, one search alone can miss a far lower form. "], "members": [{"member": "1", "note": "[surface] + SiH₄ → [vacancy] + LaHF₂ + SiH₃F.", "r²SCAN+rVV10": 7.65, "HSE06-D3(BJ)": 7.2, "rev-vdW-DF2": 6.71, "RPBE": 4.47, "ωB97M-V": 7.8}, {"member": "2", "note": "[surface] + 2 SiH₄ → [vacancy] + LaH₂F + 2 SiH₃F.", "r²SCAN+rVV10": 9.06, "HSE06-D3(BJ)": 8.58, "rev-vdW-DF2": 8.17, "RPBE": 5.96, "ωB97M-V": 9.15}, {"member": "3", "note": "[surface] + 3 SiH₄ → [vacancy] + LaH₃ + 3 SiH₃F.", "r²SCAN+rVV10": 10.51, "HSE06-D3(BJ)": 10.0, "rev-vdW-DF2": 9.68, "RPBE": 7.49, "ωB97M-V": 10.55}], "agreement": {"margin": 0.03, "all methods but RPBE": {"on_each_member's_sign": {"agree": 3, "disagree": 0}, "on_each_pair's_order": {"agree": 3, "disagree": 0}}, "all methods": {"on_each_member's_sign": {"agree": 3, "disagree": 0}, "on_each_pair's_order": {"agree": 3, "disagree": 0}}, "HSE06-D3(BJ) against r²SCAN+rVV10": {"on_each_member's_sign": {"agree": 3, "disagree": 0}, "on_each_pair's_order": {"agree": 3, "disagree": 0}, "mean_difference": -0.48, "mean_absolute_difference_as_percent_of_the_mean_size": 5.3, "mean_absolute_difference_in_changes_between_members_as_percent_of_their_mean_size": 2.1}, "rev-vdW-DF2 against r²SCAN+rVV10": {"on_each_member's_sign": {"agree": 3, "disagree": 0}, "on_each_pair's_order": {"agree": 3, "disagree": 0}, "mean_difference": -0.887, "mean_absolute_difference_as_percent_of_the_mean_size": 9.8, "mean_absolute_difference_in_changes_between_members_as_percent_of_their_mean_size": 3.8}, "ωB97M-V against r²SCAN+rVV10": {"on_each_member's_sign": {"agree": 3, "disagree": 0}, "on_each_pair's_order": {"agree": 3, "disagree": 0}, "mean_difference": 0.0933, "mean_absolute_difference_as_percent_of_the_mean_size": 1.0, "mean_absolute_difference_in_changes_between_members_as_percent_of_their_mean_size": 3.8}, "RPBE against r²SCAN+rVV10": {"on_each_member's_sign": {"agree": 3, "disagree": 0}, "on_each_pair's_order": {"agree": 3, "disagree": 0}, "mean_difference": -3.1, "mean_absolute_difference_as_percent_of_the_mean_size": 34.2, "mean_absolute_difference_in_changes_between_members_as_percent_of_their_mean_size": 5.6}}}]}